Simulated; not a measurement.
{"formula": "RbCuMgTe2", "space_group": "Cmme", "property": "spin–orbit splittings at the band edges", "method": {"name": "r²SCAN with spin–orbit coupling", "program": "dft", "known_error": "In our tests on 11 semiconductors with no atom heavier than tellurium, r²SCAN's split-off energies were typically 5% under the measured ones (in Carrier and Wei, arXiv:cond-mat/0403409), while its gaps are usually too narrow, and its spin splittings have had only one test against measurement (Sakano et al., arXiv:1205.3005)."}, "notes": ["The bands, and so the gap, were made self-consistent with spin–orbit coupling, with no atom moved.", "The crystal has an inversion, which with time reversal keeps every level twofold, so no band's spins are split.", "Coordinates of k are in the reciprocal axes of the conventional cell.", "The remaining notes are on the crystal's structure and ground state.", "r²SCAN+rVV10 puts Cu's and Ag's filled d levels too high, so such a compound's gap is typically 0.6 to 1.1 eV too narrow, and can close."], "structure": {"cell": {"a": 6.644, "b": 15.23, "c": 6.335}, "sites": [["Rb", "4g", 0, 0.25, 0.2357], ["Cu", "4c", 0, 0, 0], ["Mg", "4b", 0.25, 0, 0.5], ["Te", "8m", 0, 0.114, 0.7315]], "relaxed_in": "r²SCAN+rVV10", "starting_structure": "a guess, made by putting other elements into a known structure and scaling its cell"}, "values": {"r²SCAN_gap_without_the_coupling_eV": 2.35, "r²SCAN_gap_with_the_coupling_eV": 2.28, "valence_top_at": "zone-boundary point k = (0, 0, 0.5)", "conduction_bottom_at": "Γ", "valence_spin_splitting_meV": 0, "valence_spin_splitting_coefficient_α_eV_Å": 0, "conduction_spin_splitting_meV": 0, "conduction_spin_splitting_coefficient_α_eV_Å": 0}, "ground_state": {"method": "r²SCAN+rVV10", "program": "dft", "energy_above_hull_meV_per_atom": 81, "magnetic_order": "none"}, "notes_on_the_results": {"notes": ["Without the coupling, neither edge is a threefold level that lies clear of the other bands, so no split-off energy is given."]}, "run_times": {"this_property": ["r²SCAN single point, 2 runs (10 atoms): 10 s (36 k-points) and 14 s (120 k-points) on 4 vCPUs (Intel Xeon).", "r²SCAN single point with band energies, 2 runs (10 atoms, 36 k-points): 17 s (bands at 19 k-points) and 26 s (bands at 51 k-points) on 4 vCPUs (Intel Xeon).", "r²SCAN+SOC single point with band energies (10 atoms, 36 k-points, with a search for the band edges over many further k-points): 9 s on 16 vCPUs (AMD EPYC).", "Together these used 6.9 vCPU-minutes."]}}